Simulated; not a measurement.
{"title": "Selective deposition: Ru(EtCp)₂ [bis(ethylcyclopentadienyl)ruthenium] on a layer of the inhibitor EtI [iodoethane] on bare Cu(111)", "layer": {"each_molecule_binds_by": "EtI → C₂H₅* + I*", "molecules_in_the_full_cell": 4, "molecules_per_nm2": 2.7, "note": "The layer is taken as given here, whether or not it would form and last at a process's temperature."}, "notation": "A star marks what is bound to the surface, and an inhibitor's group is written as its formula in square brackets.", "series": [{"series": "Selective deposition: Ru(EtCp)₂ [bis(ethylcyclopentadienyl)ruthenium] on a layer of EtI [iodoethane] on each surface", "what_changes": "the surface"}, {"series": "Selective deposition: each precursor on a layer of EtI [iodoethane] on bare Cu(111)", "what_changes": "the precursor"}, {"series": "Selective deposition: Ru(EtCp)₂ [bis(ethylcyclopentadienyl)ruthenium] on a layer of each inhibitor on bare Cu(111)", "what_changes": "the inhibitor"}], "method": {"slab": "The slab was cut from the bulk crystal, with 4 atomic layers. The lowest 2 are held at the bulk's places. Its pattern was then repeated in a wider cell. Learned potentials proposed the layer's packing. For this record DFT relaxed all but the 54 held atoms of the slab's 140 (Cu₁₀₈C₈H₂₀I₄), in a periodic cell of 13.08 by 13.08 Å at 120° (1.48 nm²) that is 30 Å high. Those atoms and that height are the full layer's.", "dft": "Plane-wave PAW DFT, with a cutoff of 510 eV (around which the plane waves fade out), a 2×2 mesh of k-points shifted from Γ by 0.5 and 0.5 of a step, Gaussian smearing of 0.2 eV and a dipole correction. Each gas is one molecule in a box, at the same cutoff. Structures were converged on r²SCAN+rVV10's own forces, to 0.05 eV/Å, or at worst 0.1, unless a doubt says otherwise, by our optimiser, in which a learned potential only chooses the next point. Each energy is then a single point with a search for lower electronic states, magnetic ones included. The values in optB88-vdW and rev-vdW-DF2 are such single points on r²SCAN+rVV10's structures, and not those methods' own minima or saddles.", "search": "The structures were proposed by the potential PET-MAD (PET-MAD-S 1.6, learned from r²SCAN without spin), with D3(BJ) added. For binding, the whole precursor was dropped on the layer from up to 32 starts, and the lowest were briefly annealed with the layer. A reaction's own start counts as bound too, unless the potential's way in to it has a hump that would hinder it. A lower start behind such a hump is noted, or listed as a reaction if it binds by over 1.8 eV. Each search's energies count from the lowest, in DFT, of a few forms of the layer alone, among them any lower one that it had itself made. These reactions were searched, unless a note says otherwise: up to three sorts with the face itself, at the roomiest places that the layer leaves, and the likeliest of a few sorts of attack on the inhibitor. For each, the precursor was lowered into the layer from up to 32 starts, held with its bonds half made, and annealed. The lowest structures were climbed to saddles, or scanned along those bonds. Where the top was low, the precursor was also drawn back out by stages, to look for a higher point on its way in. DFT then converged the best path's top and its products, but didn't follow the path between them. A saddle has a negative curvature in DFT along the reacting bonds, and may have soft unstable motions besides. Where none was reached, the top is a structure that springs held, without the springs' energy, which can lie above or below the true saddle. Where the way in has a top too, the values are for the one whose free energy at 500 K is estimated to be higher, and each rate takes whichever is higher by its own method and temperature. A second learned potential also annealed some of the best structures, and its structure is used where DFT found that clearly lower. A lower pose or path, or another reaction altogether, may exist.", "warnings": "The optimiser's points go through the program's interface for dynamics, which can warn of a trajectory's energy whenever the search jumps to an unrelated structure. A real change of electronic state at a given structure shows against its single point, and is then listed as a doubt.", "states": "All of these are r²SCAN+rVV10's, unless a key names another method. An atom's number is its place in the cell, and a bonded neighbour is any atom within about 1.3 times the sum of the covalent radii, which at a saddle can be a mere contact. Energies count from the surface before the step, with any arriving gas far away. The dipole is the whole cell's, and is positive where its positive end is on top. The room above a site is the mean distance to the inhibitors' nearest heavy atom from points 1.5, 3 and 4.5 Å above it, each counted up to 6 Å. Positions are those of the precursor and the atoms that hold it, with the vacuum along +z.", "rates": "Rates are by transition-state theory, from each named method's energies on r²SCAN+rVV10's structures, with a value for each temperature. The spread is the range of the methods' logarithms. rev-vdW-DF2 and optB88-vdW are close kin, so their agreement shows little. Gases are ideal, with their translation, rigid rotation, symmetry number and spin. Estimated vibrations come from a rule of ours, which turns a gas's rigid motions into soft vibrations and is fitted to calculated ones, so their prefactors are only typical ones. On 919 calculated states, most of them outside that fit, it misses the free energy's thermal part by 12% on average (about 13-fold in a rate at 280 °C), and by far more with bulky ligands, so it's shifted to match a like calculated state where there is one. For a bulky precursor that is bonded or reacting on an insulator's layer, that shift instead comes from fits of ours to how tightly its structure is held, made on about 4,000 calculated states. With each face left out in turn, they miss those states' thermal part by 5% on average (about threefold in a rate at 250 °C). They're less sure in the most crowded states, and at a top that is no saddle. On a conductor's layer the same fits are used, and are less sure, since they were made on insulators. They're corrected there by half of their mean miss on the clean face, for that precursor or else for others. Every site is taken to cover 0.2 nm², to match the calculated one, to ignore its neighbours and to trap each molecule that strikes it while it's empty. Desorption follows from that by detailed balance. “At once” marks a constant over kT/h, about 10¹³ s⁻¹, where this theory fails and no spread is given. A reaction's rate is how fast an unreacted site is converted for good, if that were its only reaction. A product can fall back until its by-product leaves, or until a further step uses it up, which is assumed to take a second. Only the time that a site spends unreacted is counted, so a rate can exceed that step's. An H atom that splits off an arriving molecule on a metal is assumed not to return. The rate includes the wait for a molecule, so it can't exceed the collisions, and methods that all reach that limit may still differ on the barrier. Tunnelling, other conformers and a weakly bound molecule's free gliding are left out, so the spread isn't the whole error. These are single steps on an ideal face, and not rates of growth."}, "known_errors": ["This method's transition states missed our check against measurements: r²SCAN+rVV10 put 18 of 19, mostly of small molecules on silicon and metals, lower against the gas than experiments do, and was off by 0.38 eV on average (76% of their mean size, or 3.7 decades in a rate at 250 °C), and rev-vdW-DF2 by 0.30 eV (59%). A second check judged r²SCAN+rVV10's mean errors by pass marks that we fixed beforehand. Its measurements are mostly of small molecules, and its desorptions mostly of weakly bound ones, near 200 K. The 55 free-energy barriers to desorption from metals were 22% off, mostly too high, which passes, but is no better than guessing one value for all (rev-vdW-DF2 was 30% off, mostly too low, and misses). Without Au and Ag r²SCAN+rVV10's error is 32%, which would miss. The 31 on bare oxides and graphite were 18% off, which passes (rev-vdW-DF2 was 29% off, and misses). The 20 prefactors of desorption were 1.5 decades off, mostly too high, which only just passes, but is no better than guessing one value for all. The 16 free-energy barriers to a first reaction on metals were 26% off, mostly too low, which misses (rev-vdW-DF2 was 26% off, mostly too low, and misses). The 14 free-energy barriers to a layer's decomposition on metals were 51% off, mostly too high, which misses, and is no better than guessing one value for all (rev-vdW-DF2 was 50% off, and misses). The worst was four times too high, in a perfect layer that left its fragments no free site, and 3 more layers gave no value. The 10 chances that a precursor reacts at a collision were 4.2 decades off, too high in 8, which misses, and is no better than guessing one value for all (rev-vdW-DF2 was 4.0 decades off, too high in 8, and misses). About half of those references are our estimates from the dose that saturates a face, whereas the calculation is for its best site. The 12 chances that H₂ or CH₄ reacts at a collision with a metal were 1.6 decades off, too high in 12, which passes (rev-vdW-DF2 was 1.0 decades off, too high in 10, and passes). The 43 full layers' densities were 27% off, which misses. On metals the outcome was right for 42 of 43 molecules that react on heating, and 18 of 27 that leave whole, which misses. Another 5 of its slowest cases hadn't ended. No rate was checked for a precursor of Mo, Ru or Hf, on a native oxide, or for any precursor on a layer.", "The layer is one packing in a small periodic cell, on an ideal slab, and a missing molecule repeats in every cell. A real layer has a range of gaps, and boundaries and dirt, and can spread aside to make room. A co-reactant can also change it, as by hydrolysing a silane's remaining ligands. So these numbers don't say whether a real film grows. No barrier in a layer has been checked against a measurement.", "Forty cases on layers were searched again, from another seed and with twice the effort. In r²SCAN+rVV10, 76 bound states moved by 0.06 eV on average (5% of the binding), and three were lower by 0.2 to 0.9 eV. 126 reactions' tops moved by 0.15 eV (13% of their mean distance from the gas's level): 12 were lower by 0.2 to 1.3 eV, and 14 higher by 0.2 to 1.0. So the fastest rate at 250 °C moved over a hundredfold on 17 of 75 faces. Both searches share their potentials and their rules for sites, and can miss the same path.", "Outside the rates, energies are electronic ones, extrapolated to no smearing, with no zero-point, thermal or entropy terms and no spin–orbit coupling. They hold for this slab and coverage, and the slab's size wasn't varied for this case.", "These are calculated steps on ideal slabs, and no forecast of whether or where a film grows, even where the methods agree. A rule that we built on such steps called 22 of 50 published cases of selective deposition rightly (44%), where always saying “no selectivity” gets 25."], "on_the_full_layer": {"the_layer_alone": {"room_above_the_roomiest_site_Å": 2.9, "work_function_eV": 4.16, "dipole_e_Å": 0.64}, "binding": {"value": {"quantity": "adsorption energy of the whole precursor, which is negative where it binds", "eV": {"r²SCAN+rVV10": -0.73, "optB88-vdW": -0.88, "rev-vdW-DF2": -0.65}, "agreement": "The slab's 3 methods with dispersion agree on the sign, and span 0.23 eV, or 32% of r²SCAN+rVV10's value."}, "held_by": "no bond or hydrogen bond, going by distances", "shortest_distances_Å": {"its H to an inhibitor's I": 3.04}, "height_of_its_Ru_above_the_undisturbed_layer's_highest_heavy_atom_Å": 3.6, "bader_charge_of_the_bound_molecule_e": -0.03}, "reactions": [{"sort": "scission of its Ru–EtCp bond", "equation": "Ru(EtCp)₂ → Ru(EtCp)* + EtCp*"}, {"sort": "scission of one of its C–H bonds", "equation": "Ru(EtCp)₂ → C₁₄H₁₇Ru* + H*, by C–H scission", "outcome": "DFT converged a saddle, which in the learned potential leads from the whole precursor to the products. On the way in between the inhibitors, the potential found no hump that lay above both its own top of the reaction and a level 1.1 eV under the gas.", "values": [{"quantity": "energy of the saddle, from the layer and the gas apart", "eV": {"r²SCAN+rVV10": 1.06, "optB88-vdW": 1.11, "rev-vdW-DF2": 1.28}, "agreement": "The slab's 3 methods with dispersion agree on the sign, and span 0.22 eV, or 21% of r²SCAN+rVV10's value."}, {"quantity": "barrier, from the bound precursor to the saddle", "eV": {"r²SCAN+rVV10": 1.78, "optB88-vdW": 2.0, "rev-vdW-DF2": 1.93}, "agreement": "The slab's 3 methods with dispersion span 0.22 eV, or 12% of r²SCAN+rVV10's value."}, {"quantity": "that top less the same reaction's on the clean face, each from its own reactants apart, in its own cell and at its own best site, which needn't be the same one", "eV": {"r²SCAN+rVV10": 1.1, "optB88-vdW": 0.94, "rev-vdW-DF2": 0.94}, "agreement": "The slab's 3 methods with dispersion agree on the sign, and span 0.16 eV, or 15% of r²SCAN+rVV10's value."}, {"quantity": "reaction energy with all the products on the surface, from the layer and the gas apart", "eV": {"r²SCAN+rVV10": 0.7, "optB88-vdW": 0.78, "rev-vdW-DF2": 0.98}, "agreement": "The slab's 3 methods with dispersion agree on the sign, and span 0.28 eV, or 40% of r²SCAN+rVV10's value."}], "states": [{"state": "the reaction's top", "energy_eV": 1.06, "lengths_Å": {"C147–H156": 1.81, "H156–Cu90": 1.98, "C147–Cu86": 2.05}, "height_of_its_Ru_above_the_undisturbed_layer's_highest_heavy_atom_Å": 1.6, "bonded_neighbours_Å": {"Cu86": "H156 1.59, C147 2.05, 9 Cu at 2.48 to 2.69", "Cu90": "C118 2.34, 9 Cu at 2.47 to 2.57", "C147": "C148 1.44, C146 1.44, Cu86 2.05, Ru141 2.29", "H156": "Cu86 1.59"}, "bader_charges_e": {"Cu86": 0.19, "Cu90": 0.17, "C147": -0.29, "H156": -0.1}, "work_function_eV": 3.79, "dipole_e_Å": 0.95}, {"state": "the products on the surface", "energy_eV": 0.7, "lengths_Å": {"C147–H156": 3.47, "H156–Cu90": 1.68, "C147–Cu86": 1.98}, "height_of_its_Ru_above_the_undisturbed_layer's_highest_heavy_atom_Å": 1.5, "bonded_neighbours_Å": {"Cu86": "C147 1.98, 9 Cu at 2.50 to 2.74", "Cu90": "H156 1.68, C118 2.31, 9 Cu at 2.43 to 2.59", "C147": "C148 1.44, C146 1.45, Cu86 1.98, Ru141 2.30", "H156": "Cu103 1.67, Cu90 1.68, Cu106 1.68"}, "bader_charges_e": {"Cu86": 0.17, "Cu90": 0.23, "C147": -0.31, "H156": -0.3}, "work_function_eV": 3.9, "dipole_e_Å": 0.85}], "positions_Å": {"the reaction's top": "Cu86 0.74 1.29 12.41; Cu90 0.70 -1.27 12.18; Ru141 0.12 0.72 16.54; C142 0.35 2.84 16.28; C143 1.64 2.25 16.48; C144 2.63 2.54 17.57; C145 2.10 3.47 18.66; C146 1.86 1.35 15.39; C147 0.76 1.43 14.46; C148 -0.20 2.30 15.08; H149 -0.13 3.56 16.93; H150 2.95 1.59 18.02; H151 3.53 2.97 17.13; H152 1.84 4.45 18.24; H153 2.84 3.62 19.44; H154 1.20 3.06 19.12; H155 2.77 0.79 15.28; H156 0.05 0.20 13.34; H157 -1.16 2.55 14.65; C158 0.05 -1.37 17.27; C159 0.45 -0.51 18.34; C160 1.67 -0.59 19.21; C161 2.90 -1.20 18.55; C162 -0.62 0.42 18.55; C163 -1.68 0.12 17.64; C164 -1.26 -0.99 16.84; H165 0.63 -2.19 16.86; H166 1.90 0.41 19.59; H167 1.41 -1.19 20.09; H168 3.74 -1.22 19.24; H169 3.20 -0.63 17.67; H170 2.71 -2.23 18.23; H171 -0.63 1.20 19.29; H172 -2.61 0.64 17.57; H173 -1.83 -1.47 16.07"}}, {"sort": "an attack at the I that anchors the inhibitor, with a ligand going to the face's Cu", "equation": "[I]* + Ru(EtCp)₂ → EtCp* + [I]Ru(EtCp)", "outcome": "Its products lie above any top that was found, so it rises to them.", "values": [{"quantity": "reaction energy with its last product in the gas, from the layer and the gas apart", "eV": {"r²SCAN+rVV10": 3.25, "optB88-vdW": 2.96, "rev-vdW-DF2": 3.16}, "agreement": "The slab's 3 methods with dispersion agree on the sign, and span 0.29 eV, or 9% of r²SCAN+rVV10's value."}], "states": [{"state": "the surface without what leaves", "energy_eV": 3.25, "lengths_Å": {"C142–Cu100": 2.54}, "bonded_neighbours_Å": {"Cu100": "C143 2.29, 9 Cu at 2.48 to 2.66", "C142": "H149 1.08, C143 1.41, C148 1.43", "C143": "C142 1.41, C146 1.44, C144 1.51, Cu100 2.29", "C146": "H155 1.08, C147 1.43, C143 1.44, Cu101 2.27", "C147": "H156 1.08, C148 1.43, C146 1.43", "C148": "H157 1.08, C147 1.43, C142 1.43, Cu104 2.12"}, "bader_charges_e": {"Cu100": 0.13, "C142": -0.13, "C143": -0.1, "C146": -0.14, "C147": -0.14, "C148": -0.15}, "work_function_eV": 4.05, "dipole_e_Å": 0.73}], "notes_on_the_results": {"doubts": ["In the learned potential its products didn't keep the equation's bonds while they lay together on the surface, so only their energy apart is given."]}}], "rates": {"celsius": [150, 250, 350], "gas_pressure_Pa": 10, "log10_collisions_with_a_site_per_second": [4.2, 4.1, 4.1], "the_whole_molecule": {"vibrations": "estimated", "entropy_of_adsorption_J_per_mol_K_at_250_C_and_1_bar": -198, "desorption": {"log10_prefactor_per_second_at_250_C": 18.2, "arrhenius_activation_energy_eV_at_250_C": {"r²SCAN+rVV10": 0.61, "optB88-vdW": 0.77}, "log10_rate_constant_per_second": {"r²SCAN+rVV10": [10.9, 12.3, "at once"], "rev-vdW-DF2": [11.9, "at once", "at once"], "optB88-vdW": [9.1, 10.9, 12.0], "spread": [2.8, null, null]}}, "log10_share_of_sites_taken_if_it_did_not_react": {"r²SCAN+rVV10": [-6.7, -8.2, -9.2], "rev-vdW-DF2": [-7.7, -9.0, -9.8], "optB88-vdW": [-4.9, -6.7, -7.9], "spread": [2.8, 2.3, 1.9]}}, "reactions": [{"equation": "Ru(EtCp)₂ → Ru(EtCp)* + EtCp*"}, {"equation": "Ru(EtCp)₂ → C₁₄H₁₇Ru* + H*, by C–H scission", "note": "By r²SCAN+rVV10 at 150 °C its H could return within a second, so its rate holds only if that H is carried off.", "vibrations": "estimated", "over_its_transition_state_from_the_bound_molecule": {"log10_prefactor_per_second_at_250_C": 12.8, "arrhenius_activation_energy_eV_at_250_C": {"r²SCAN+rVV10": 1.61, "rev-vdW-DF2": 1.75, "optB88-vdW": 1.82}, "log10_rate_constant_per_second": {"r²SCAN+rVV10": [-6.3, -2.6, -0.2], "rev-vdW-DF2": [-8.0, -4.1, -1.4], "optB88-vdW": [-8.8, -4.7, -1.9], "spread": [2.5, 2.1, 1.7]}}, "log10_reverse_rate_constant_per_second": {"r²SCAN+rVV10": [9.0, 9.7, 10.2], "rev-vdW-DF2": [9.6, 10.2, 10.6], "optB88-vdW": [9.2, 9.9, 10.4], "spread": [0.6, 0.5, 0.4]}, "log10_chance_that_a_colliding_molecule_reacts_before_it_leaves": {"r²SCAN+rVV10": [-17.2, -15.0, -13.4], "rev-vdW-DF2": [-19.9, -17.2, -15.3], "optB88-vdW": [-17.9, -15.6, -13.9], "spread": [2.7, 2.2, 1.9]}, "log10_rate_per_site_per_second_if_it_were_the_only_reaction": {"r²SCAN+rVV10": [-13.0, -10.9, -9.3], "rev-vdW-DF2": [-15.7, -13.0, -11.2], "optB88-vdW": [-13.7, -11.4, -9.8], "spread": [2.7, 2.1, 1.9]}}, {"equation": "[I]* + Ru(EtCp)₂ → EtCp* + [I]Ru(EtCp), where the inhibitor's group is in square brackets", "note": "Its energy rises all the way to its products, with no transition state.", "vibrations": "estimated", "log10_rate_per_site_per_second_if_it_were_the_only_reaction": {"r²SCAN+rVV10": [-35.7, -28.3, -23.3], "rev-vdW-DF2": [-34.6, -27.4, -22.6], "optB88-vdW": [-32.2, -25.5, -20.9], "spread": [3.5, 2.8, 2.4]}}]}}, "on_the_layer_with_one_molecule_missing": {"the_layer_alone": {"room_above_the_roomiest_site_Å": 4.1, "work_function_eV": 4.23, "dipole_e_Å": 0.59}, "binding": {"value": {"quantity": "adsorption energy of the whole precursor, which is negative where it binds", "eV": {"r²SCAN+rVV10": -1.12, "optB88-vdW": -1.23, "rev-vdW-DF2": -0.93}, "agreement": "The slab's 3 methods with dispersion agree on the sign, and span 0.30 eV, or 27% of r²SCAN+rVV10's value."}, "held_by": "no bond or hydrogen bond, going by distances", "shortest_distances_Å": {"its C to the face's Cu": 2.59}, "height_of_its_Ru_above_the_undisturbed_layer's_highest_heavy_atom_Å": 1.9, "bader_charge_of_the_bound_molecule_e": 0.01}, "reactions": [{"sort": "scission of its Ru–EtCp bond", "equation": "Ru(EtCp)₂ → Ru(EtCp)* + EtCp*", "outcome": "DFT converged a saddle.", "doubts": ["Some of these results are doubtful; see the notes after them."], "values": [{"quantity": "energy of the saddle, from the layer and the gas apart", "eV": {"r²SCAN+rVV10": 1.38, "optB88-vdW": 1.18, "rev-vdW-DF2": 1.56}, "agreement": "The slab's 3 methods with dispersion agree on the sign, and span 0.38 eV, or 28% of r²SCAN+rVV10's value."}, {"quantity": "barrier, from the bound precursor to the saddle", "eV": {"r²SCAN+rVV10": 2.5, "optB88-vdW": 2.42, "rev-vdW-DF2": 2.49}, "agreement": "The slab's 3 methods with dispersion span 0.08 eV, or 3% of r²SCAN+rVV10's value."}, {"quantity": "that top less the same reaction's on the clean face, each from its own reactants apart, in its own cell and at its own best site, which needn't be the same one", "eV": {"r²SCAN+rVV10": 1.17, "optB88-vdW": 0.74, "rev-vdW-DF2": 0.93}, "agreement": "The slab's 3 methods with dispersion agree on the sign, and span 0.43 eV, or 37% of r²SCAN+rVV10's value."}, {"quantity": "reaction energy with all the products on the surface, from the layer and the gas apart", "eV": {"r²SCAN+rVV10": -0.3, "optB88-vdW": -0.11, "rev-vdW-DF2": 0.13}, "agreement": "The slab's 3 methods with dispersion disagree on the sign, and span 0.43 eV, or 143% of r²SCAN+rVV10's value."}], "states": [{"state": "the reaction's top", "energy_eV": 1.38, "lengths_Å": {"Ru133–C150": 3.39, "Ru133–C151": 3.99, "Ru133–C154": 4.31, "Ru133–C155": 4.0, "Ru133–C156": 3.4, "Ru133–Cu94": 2.52, "C156–Cu82": 2.05}, "height_of_its_Ru_above_the_undisturbed_layer's_highest_heavy_atom_Å": -0.7, "bonded_neighbours_Å": {"Cu82": "C156 2.05, Cu99 2.50, Cu94 2.51, Cu83 2.54, Cu100 2.57, Cu104 2.58, Cu84 2.61, Ru133 2.91", "Cu94": "9 Cu at 2.45 to 2.56, Ru133 2.52", "Ru133": "C139 2.15, C138 2.16, C140 2.16, C134 2.17, C135 2.19, Cu99 2.50, Cu94 2.52, Cu89 2.71, Cu82 2.91", "C150": "H157 1.08, C151 1.37, C156 1.48", "C151": "C150 1.37, C154 1.45, C152 1.49", "C154": "H163 1.08, C155 1.36, C151 1.45", "C155": "H164 1.08, C154 1.36, C156 1.47", "C156": "H165 1.13, C155 1.47, C150 1.48, Cu82 2.05"}, "bader_charges_e": {"Cu82": 0.16, "Cu94": -0.06, "Ru133": 0.39, "C150": -0.08, "C151": -0.04, "C154": -0.07, "C155": -0.05, "C156": -0.22}, "work_function_eV": 3.88, "dipole_e_Å": 0.88}, {"state": "the products on the surface", "energy_eV": -0.3, "lengths_Å": {"Ru133–C150": 6.32, "Ru133–C151": 4.95, "Ru133–C154": 4.31, "Ru133–C155": 5.52, "Ru133–C156": 6.62, "Ru133–Cu94": 2.81, "C156–Cu82": 3.28}, "height_of_its_Ru_above_the_undisturbed_layer's_highest_heavy_atom_Å": -0.5, "bonded_neighbours_Å": {"Cu82": "C154 2.23, 9 Cu at 2.47 to 2.62", "Cu94": "9 Cu at 2.46 to 2.59, Ru133 2.81", "Ru133": "C139 2.15, C134 2.16, C140 2.17, C138 2.18, C135 2.19, Cu89 2.50, Cu93 2.66, Cu94 2.81, I116 2.72", "C150": "H157 1.08, C151 1.42, C156 1.43", "C151": "C150 1.42, C154 1.44, C152 1.50, Cu100 2.32", "C154": "H163 1.08, C155 1.42, C151 1.44, Cu82 2.23", "C155": "H164 1.08, C154 1.42, C156 1.42", "C156": "H165 1.08, C155 1.42, C150 1.43, Cu104 2.13"}, "bader_charges_e": {"Cu82": 0.11, "Cu94": -0.02, "Ru133": 0.34, "C150": -0.12, "C151": -0.1, "C154": -0.16, "C155": -0.13, "C156": -0.14}, "work_function_eV": 3.62, "dipole_e_Å": 1.08}], "notes_on_the_results": {"doubts": ["Its saddle wasn't followed down to the reactants and the products.", "The search moved inhibitors by up to 2.4 Å across the face, and the energies include that. No barrier to those moves was calculated, so the layer may block more than this shows."]}}, {"sort": "scission of one of its C–H bonds", "equation": "Ru(EtCp)₂ → C₁₄H₁₇Ru* + H*, by C–H scission", "outcome": "DFT converged a saddle. On the way in between the inhibitors, the potential found no hump that lay above both its own top of the reaction and a level 1.1 eV under the gas.", "doubts": ["Some of these results are doubtful; see the notes after them."], "values": [{"quantity": "energy of the saddle, from the layer and the gas apart", "eV": {"r²SCAN+rVV10": -0.02, "optB88-vdW": 0.01, "rev-vdW-DF2": 0.21}, "agreement": "The slab's 3 methods with dispersion lie on both sides of zero, and span 0.23 eV."}, {"quantity": "barrier, from the bound precursor to the saddle", "eV": {"r²SCAN+rVV10": 1.1, "optB88-vdW": 1.25, "rev-vdW-DF2": 1.14}, "agreement": "The slab's 3 methods with dispersion span 0.15 eV, or 14% of r²SCAN+rVV10's value."}, {"quantity": "that top less the same reaction's on the clean face, each from its own reactants apart, in its own cell and at its own best site, which needn't be the same one", "eV": {"r²SCAN+rVV10": 0.02, "optB88-vdW": -0.16, "rev-vdW-DF2": -0.13}, "agreement": "The slab's 3 methods with dispersion lie on both sides of zero, and span 0.18 eV."}, {"quantity": "reaction energy with all the products on the surface, from the layer and the gas apart", "eV": {"r²SCAN+rVV10": -0.87, "optB88-vdW": -0.73, "rev-vdW-DF2": -0.51}, "agreement": "The slab's 3 methods with dispersion agree on the sign, and span 0.36 eV, or 41% of r²SCAN+rVV10's value."}], "states": [{"state": "the reaction's top", "energy_eV": -0.02, "lengths_Å": {"C139–H148": 1.66, "H148–Cu94": 1.77, "C139–Cu82": 2.06}, "height_of_its_Ru_above_the_undisturbed_layer's_highest_heavy_atom_Å": 0.9, "bonded_neighbours_Å": {"Cu82": "C139 2.06, 9 Cu at 2.43 to 2.55", "Cu94": "H148 1.77, C139 2.21, 9 Cu at 2.43 to 2.65", "C139": "C140 1.46, C138 1.46, Cu82 2.06, Cu94 2.21, Ru133 2.25", "H148": "Ru133 1.75, Cu94 1.77"}, "bader_charges_e": {"Cu82": 0.12, "Cu94": 0.12, "C139": -0.29, "H148": -0.03}, "work_function_eV": 3.15, "dipole_e_Å": 1.48}, {"state": "the products on the surface", "energy_eV": -0.87, "lengths_Å": {"C139–H148": 3.13, "H148–Cu94": 1.73, "C139–Cu82": 2.04}, "height_of_its_Ru_above_the_undisturbed_layer's_highest_heavy_atom_Å": 0.9, "bonded_neighbours_Å": {"Cu82": "C139 2.04, 9 Cu at 2.45 to 2.56", "Cu94": "H148 1.73, C139 2.07, 9 Cu at 2.45 to 2.83", "C139": "C140 1.45, C138 1.46, Cu82 2.04, Cu94 2.07, Ru133 2.23", "H148": "Cu93 1.67, Cu89 1.71, Cu94 1.73"}, "bader_charges_e": {"Cu82": 0.14, "Cu94": 0.28, "C139": -0.41, "H148": -0.3}, "work_function_eV": 3.76, "dipole_e_Å": 0.97}], "positions_Å": {"the reaction's top": "Cu82 -1.49 5.01 12.17; Cu94 -3.60 3.80 12.33; Ru133 -3.56 4.00 15.80; C134 -2.12 5.61 16.06; C135 -1.40 4.37 16.14; C136 -0.53 3.94 17.28; C137 -0.40 2.43 17.43; C138 -1.58 3.70 14.90; C139 -2.34 4.54 13.98; C140 -2.71 5.70 14.78; H141 -2.18 6.35 16.84; H142 0.46 4.38 17.12; H143 -0.91 4.38 18.21; H144 -1.38 1.96 17.58; H145 0.23 2.18 18.28; H146 0.05 1.98 16.54; H147 -1.18 2.73 14.65; H148 -3.77 3.71 14.09; H149 -3.33 6.52 14.43; C150 -4.46 3.38 17.70; C151 -5.23 4.45 17.13; C152 -5.54 5.77 17.75; C153 -6.95 5.79 18.34; C154 -5.74 3.98 15.88; C155 -5.28 2.63 15.69; C156 -4.49 2.26 16.81; H157 -3.92 3.43 18.63; H158 -4.80 6.00 18.52; H159 -5.46 6.55 16.99; H160 -7.07 5.01 19.09; H161 -7.69 5.64 17.56; H162 -7.16 6.76 18.82; H163 -6.35 4.54 15.19; H164 -5.48 2.02 14.82; H165 -4.01 1.31 16.96"}, "notes_on_the_results": {"doubts": ["Its saddle wasn't followed down to the reactants and the products."]}}, {"sort": "an attack at the I that anchors the inhibitor, with a ligand going to the face's Cu", "equation": "[I]* + Ru(EtCp)₂ → EtCp* + [I]Ru(EtCp)", "outcome": "DFT converged a saddle. On the way in between the inhibitors, the potential found no hump that lay above both its own top of the reaction and a level 1.1 eV under the gas.", "doubts": ["Some of these results are doubtful; see the notes after them."], "values": [{"quantity": "energy of the saddle, from the layer and the gas apart", "eV": {"r²SCAN+rVV10": 1.11, "optB88-vdW": 0.85, "rev-vdW-DF2": 1.22}, "agreement": "The slab's 3 methods with dispersion agree on the sign, and span 0.37 eV, or 33% of r²SCAN+rVV10's value."}, {"quantity": "barrier, from the bound precursor to the saddle", "eV": {"r²SCAN+rVV10": 2.23, "optB88-vdW": 2.08, "rev-vdW-DF2": 2.15}, "agreement": "The slab's 3 methods with dispersion span 0.15 eV, or 7% of r²SCAN+rVV10's value."}, {"quantity": "reaction energy with its last product in the gas, from the layer and the gas apart", "eV": {"r²SCAN+rVV10": 2.55, "optB88-vdW": 2.43, "rev-vdW-DF2": 2.58}, "agreement": "The slab's 3 methods with dispersion agree on the sign, and span 0.15 eV, or 6% of r²SCAN+rVV10's value."}], "states": [{"state": "the reaction's top", "energy_eV": 1.11, "lengths_Å": {"Ru133–I116": 3.12, "Ru133–C134": 2.45, "Ru133–C135": 2.93, "Ru133–C138": 2.96, "Ru133–C139": 2.46, "Ru133–C140": 2.19, "C134–Cu89": 2.37}, "height_of_its_Ru_above_the_undisturbed_layer's_highest_heavy_atom_Å": 1.7, "bonded_neighbours_Å": {"Cu89": "C134 2.37, 9 Cu at 2.49 to 2.59", "I116": "Cu107 2.73, Cu106 2.73, Cu105 2.80, Ru133 3.12", "Ru133": "8 C at 2.09 to 2.46, I116 3.12", "C134": "H141 1.09, C135 1.45, C140 1.45, Cu89 2.37, Ru133 2.45", "C135": "C138 1.39, C134 1.45, C136 1.49", "C138": "H147 1.08, C135 1.39, C139 1.44", "C139": "H148 1.08, C140 1.41, C138 1.44, Ru133 2.46", "C140": "H149 1.08, C139 1.41, C134 1.45, Ru133 2.19"}, "bader_charges_e": {"Cu89": 0.1, "I116": -0.35, "Ru133": 0.66, "C134": -0.26, "C135": -0.04, "C138": -0.05, "C139": -0.1, "C140": -0.2}, "work_function_eV": 3.45, "dipole_e_Å": 1.23}, {"state": "the surface without what leaves", "energy_eV": 2.55, "lengths_Å": {"C134–Cu89": 2.31}, "bonded_neighbours_Å": {"Cu89": "C134 2.31, 9 Cu at 2.46 to 2.60", "C134": "H141 1.08, C135 1.42, C140 1.44, Cu89 2.31", "C135": "C134 1.42, C138 1.43, C136 1.50", "C138": "H147 1.08, C135 1.43, C139 1.43, Cu93 2.22", "C139": "H148 1.08, C140 1.42, C138 1.43, Cu88 2.35", "C140": "H149 1.08, C139 1.42, C134 1.44, Cu88 2.17"}, "bader_charges_e": {"Cu89": 0.11, "C134": -0.14, "C135": -0.07, "C138": -0.14, "C139": -0.14, "C140": -0.14}, "work_function_eV": 3.9, "dipole_e_Å": 0.86}], "notes_on_the_results": {"doubts": ["Its saddle wasn't followed down to the reactants and the products.", "In the learned potential its products didn't keep the equation's bonds while they lay together on the surface, so only their energy apart is given."]}}], "rates": {"celsius": [150, 250, 350], "gas_pressure_Pa": 10, "log10_collisions_with_a_site_per_second": [4.2, 4.1, 4.1], "the_whole_molecule": {"vibrations": "estimated", "entropy_of_adsorption_J_per_mol_K_at_250_C_and_1_bar": -198, "desorption": {"log10_prefactor_per_second_at_250_C": 18.2, "arrhenius_activation_energy_eV_at_250_C": {"r²SCAN+rVV10": 1.0, "rev-vdW-DF2": 0.82, "optB88-vdW": 1.12}, "log10_rate_constant_per_second": {"r²SCAN+rVV10": [6.2, 8.6, 10.1], "rev-vdW-DF2": [8.5, 10.4, 11.6], "optB88-vdW": [4.9, 7.5, 9.2], "spread": [3.6, 2.9, 2.4]}}, "log10_share_of_sites_taken_if_it_did_not_react": {"r²SCAN+rVV10": [-2.1, -4.4, -6.0], "rev-vdW-DF2": [-4.3, -6.2, -7.5], "optB88-vdW": [-0.8, -3.3, -5.1], "spread": [3.5, 2.9, 2.4]}}, "reactions": [{"equation": "Ru(EtCp)₂ → Ru(EtCp)* + EtCp*", "note": "By r²SCAN+rVV10 at 350 °C its product mostly falls back, so its rate rests on the assumed further step, and would be higher if that is quicker, as when its parts move apart on the metal or one of them desorbs.", "vibrations": "estimated", "over_its_transition_state_from_the_bound_molecule": {"log10_prefactor_per_second_at_250_C": 14.5, "log10_rate_constant_per_second": {"r²SCAN+rVV10": [-14.3, -8.8, -5.1], "rev-vdW-DF2": [-14.2, -8.7, -5.0], "optB88-vdW": [-13.3, -8.0, -4.4], "spread": [1.0, 0.8, 0.7]}}, "log10_rate_per_site_per_second_if_it_were_the_only_reaction": {"r²SCAN+rVV10": [-16.4, -13.2, -11.6], "rev-vdW-DF2": [-18.5, -15.4, -15.0], "optB88-vdW": [-14.1, -12.9, -13.0], "spread": [4.4, 2.5, 3.4]}}, {"equation": "Ru(EtCp)₂ → C₁₄H₁₇Ru* + H*, by C–H scission", "note": "By r²SCAN+rVV10 at 150 °C its H could return within a second, so its rate holds only if that H is carried off.", "vibrations": "estimated", "over_its_transition_state_from_the_bound_molecule": {"log10_prefactor_per_second_at_250_C": 13.8, "arrhenius_activation_energy_eV_at_250_C": {"r²SCAN+rVV10": 0.92, "rev-vdW-DF2": 0.96, "optB88-vdW": 1.07}, "log10_rate_constant_per_second": {"r²SCAN+rVV10": [2.9, 5.0, 6.4], "rev-vdW-DF2": [2.4, 4.6, 6.1], "optB88-vdW": [1.1, 3.6, 5.2], "spread": [1.8, 1.4, 1.2]}}, "log10_reverse_rate_constant_per_second": {"r²SCAN+rVV10": [3.0, 4.9, 6.2], "rev-vdW-DF2": [4.5, 6.1, 7.2], "optB88-vdW": [4.3, 6.0, 7.1], "spread": [1.5, 1.2, 1.0]}, "log10_chance_that_a_colliding_molecule_reacts_before_it_leaves": {"r²SCAN+rVV10": [-3.3, -3.6, -3.7], "rev-vdW-DF2": [-6.1, -5.8, -5.6], "optB88-vdW": [-3.7, -3.9, -4.0], "spread": [2.8, 2.2, 1.9]}, "log10_rate_per_site_per_second_if_it_were_the_only_reaction": {"r²SCAN+rVV10": [0.9, 0.6, 0.4], "rev-vdW-DF2": [-1.9, -1.7, -1.5], "optB88-vdW": [0.4, 0.2, 0.1], "spread": [2.8, 2.3, 1.9]}}, {"equation": "[I]* + Ru(EtCp)₂ → EtCp* + [I]Ru(EtCp), where the inhibitor's group is in square brackets", "vibrations": "estimated", "over_its_transition_state_from_the_bound_molecule": {"log10_prefactor_per_second_at_250_C": 14.2, "log10_rate_constant_per_second": {"r²SCAN+rVV10": [-11.5, -6.6, -3.3], "rev-vdW-DF2": [-10.5, -5.8, -2.6], "optB88-vdW": [-9.7, -5.2, -2.1], "spread": [1.8, 1.4, 1.2]}}, "log10_rate_per_site_per_second_if_it_were_the_only_reaction": {"r²SCAN+rVV10": [-27.2, -21.5, -17.6], "rev-vdW-DF2": [-27.7, -21.8, -17.9], "optB88-vdW": [-26.0, -20.4, -16.7], "spread": [1.7, 1.4, 1.2]}}]}}, "run_times": ["annealing of the layer with the learned potential PET-MAD and D3(BJ), 2 runs (132 to 140 atoms): 323 to 472 s each on 16 vCPUs (AMD EPYC).", "search for the precursor's poses on the layer with the learned potential PET-MAD and D3(BJ), 2 runs (165 to 173 atoms): 724 to 1,120 s each on 16 vCPUs (AMD EPYC).", "search for the precursor's reaction in the layer with the learned potential PET-MAD and D3(BJ), 6 runs (165 to 173 atoms): 2,404 to 3,604 s each on 16 vCPUs (AMD EPYC, Intel Xeon).", "r²SCAN+rVV10 relaxation of a molecule in the DFT code, with the learned potential PET-MAD choosing the steps (33 atoms): 253 s on 16 vCPUs (AMD EPYC).", "r²SCAN+rVV10 single point of a molecule in the DFT code, with a search for lower electronic states (33 atoms): 33 s on 16 vCPUs (AMD EPYC).", "r²SCAN+rVV10 relaxation, with the learned potential PET-MAD choosing the steps, 20 runs (132 to 173 atoms): 51 to 1,639 s each on 16 vCPUs (AMD EPYC, Intel Xeon).", "anneals by molecular dynamics, and relaxations with a learned potential, and not DFT, 10 runs (165 to 173 atoms): 78 to 249 s each on one shared H100.", "r²SCAN+rVV10 single point, with a search for lower electronic states, 15 runs (132 to 173 atoms): 1,006 to 4,522 s each on 16 vCPUs (AMD EPYC, Intel Xeon).", "r²SCAN+rVV10 held relaxation, with the learned potential PET-MAD choosing the steps, 2 runs (173 atoms): 445 to 2,698 s each on 16 vCPUs (AMD EPYC, Intel Xeon).", "r²SCAN+rVV10 search for a saddle in the DFT code, with the learned potential PET-MAD choosing the steps, 8 runs (165 to 173 atoms): 376 to 8,234 s each on 16 vCPUs (AMD EPYC, Intel Xeon).", "r²SCAN+rVV10 relaxation of a molecule in the DFT code, with the learned potential PET-MAD choosing the steps, 2 runs (18 atoms): 208 to 285 s each on 8 vCPUs (Intel Xeon).", "r²SCAN+rVV10 single point of a molecule in the DFT code, with a search for lower electronic states, 2 runs (18 atoms): 219 to 228 s each on 8 vCPUs (Intel Xeon).", "rev-vdW-DF2 single point, with a search for lower electronic states, 15 runs (132 to 173 atoms): 560 to 1,589 s each on 16 vCPUs (AMD EPYC, Intel Xeon).", "optB88-vdW single point, with a search for lower electronic states, 15 runs (132 to 173 atoms): 501 to 2,560 s each on 16 vCPUs (AMD EPYC, Intel Xeon).", "rev-vdW-DF2 single point of a molecule in the DFT code, with a search for lower electronic states (33 atoms): 31 s on 16 vCPUs (Intel Xeon).", "optB88-vdW single point of a molecule in the DFT code, with a search for lower electronic states (33 atoms): 23 s on 16 vCPUs (AMD EPYC).", "rev-vdW-DF2 single point of a molecule in the DFT code, with a search for lower electronic states, 2 runs (18 atoms): 39 to 91 s each on 8 vCPUs (AMD EPYC, Intel Xeon).", "optB88-vdW single point of a molecule in the DFT code, with a search for lower electronic states, 2 runs (18 atoms): 38 to 91 s each on 8 vCPUs (AMD EPYC, Intel Xeon)."]}